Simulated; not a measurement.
{"film": "amorphous In–Ga–Zn oxide (In:Ga:Zn = 1:1:2)", "defect": "two H in an oxygen vacancy", "method": "Plane-wave PAW DFT in VASP 6.6.1, with the potentials In_d, Ga_d_GW, Zn, O and H, at 450 eV, in a periodic amorphous cell of about 72 metal atoms, made self-consistent at the one k-point (¼, ¼, ¼). Each run begins with a rough one in PBEsol, which in a charged cell gives a BRMIX warning, as it starts from neutral atoms. Every run is a single point at a structure that r²SCAN relaxed in our DFT code, in a cell that a learned potential had quenched. A defect's structure is a minimum from a search about one site. It needn't be the lowest there, nor its charge the stable one. The cell has one defect for about 100 O, and a uniform background cancels any charge. Its O are matched to the perfect film's by the least movement, which also names any vacant site, and a distance from the defect is from the nearest of that site and its H. r²SCAN and LAK are meta-GGAs, and HSE06 is a screened hybrid. A shift is a core electron's binding energy, as XPS sees it, less its element's mean in the perfect cell. An initial-state shift has no hole, and is that of the depth of r²SCAN's 1s level, for the metals too. A shift with the hole comes from the cost in total energy of taking an electron from one atom's O 1s, In 3d, Ga 2p or Zn 2p shell and out of the cell, while the valence electrons relax, without spin, and the atoms and the other core electrons are held. That cost less the 1s level's depth is set against its mean over eight O, or two atoms of that metal, drawn at random from the perfect cell, and the difference is added to the initial-state shift. A defect's cell is aligned with the perfect one on the levels of the half of the atoms that lie furthest from the defect. The atoms described are any hydroxyl's O, the nearest metal to any H on metal and, where electrons are trapped, the nearby metal or pair of metals whose spheres gain most s electrons in r²SCAN. Beside an H, those must also match the metals that hold the electrons in our DFT code. If that leaves no O or no metal, the most changed one is added, which is that within 4 Å whose 1s level the defect moves most, up or down. In, Ga and Zn count as bonded to O within 2.65, 2.35 and 2.5 Å, and to H within 2.45, 2.2 and 2.25, and H to O within 1.3.", "film's_making": "The film is modelled by 8 cubic, periodic and stoichiometric cells of 162 atoms, with no surface and no hydrogen of their own. A learned potential cooled each from a melt, at 30 K/ps from 1,900 to 700 K, at no pressure. Most compositions were cooled more slowly, but those like this one then tend to crystallise. r²SCAN relaxed the cells to zero pressure, though a cube keeps a shear stress of about 1 GPa, and aged them: it put a vacancy (neutral, and +2) or a proton at each O, or a hydride beside each metal atom, relaxed, undid that and relaxed again, and kept any form that was over 0.04 eV lower with no O–O or metal–metal bond. A wider search can still find lower ones. A sputtered or ALD film isn't made so, and its structure may differ.", "known_errors": "An initial-state shift can have the wrong sign beside a defect: in our first 450 or so defects, r²SCAN's hole added 0.4 to 1.0 eV at a hydroxyl, and took 0.3 to 1.0 eV from a metal with trapped electrons, 0.2 ± 0.1 from a hydride's metal and 0.1 ± 0.2 from an O beside a vacancy. Beside a charged defect that was alone, with no free carriers, the shifts would be roughly 0.2 eV higher for each positive charge and lower for each negative one, which can be 100% of them, and that isn't added. The few drawn atoms leave the zero of the shifts with a hole unsure by about 0.04 eV, or 8% of a shift of 0.5 eV. In five defects' cells, a cutoff of 600 eV or four k-points moved r²SCAN's shifts by at most 0.01 eV, or 2% of their mean size. Between gases, such shifts were within about 5% of those of PySCF with all electrons, though each metal had only two or three gases. No larger cell was tried, and no second code has repeated a film.", "lab_check": "Against hydroxyls' measured O 1s shifts in eight crystalline hydroxides and oxyhydroxides, r²SCAN's were 14% (0.16 eV) off on average, mostly too small, which passes our bar of 25%. LAK's and HSE06's were 12% off. In amorphous InGaZnO₄, ZnGa₂O₄ and ZnAl₂O₄, seven separations of O 1s from a metal's line, less the same in that metal's own oxide, were 92% (0.23 eV) off in r²SCAN, which misses that bar, though the sources themselves scatter by 0.1 to 0.3 eV. The shifts of metal–metal bonds in GaSe and InSe had the right sign and were 33% too small, but are too few for a test. No shift at a vacancy or a hydride was checked.", "series": "XPS shifts: pairs of H in oxygen vacancies in amorphous In–Ga–Zn oxide (In:Ga:Zn = 1:1:2)", "cell": {"name": "cell 1, site 73", "atoms_with_no_defect": "In18 Ga18 Zn36 O90", "side_Å": 12.81, "film's_density_g/cm³": 5.67}, "charge": "+2", "hydrogen_is": "one H on metal and a hydroxyl", "metals_about_the_vacant_site_in_the_perfect_film": "In2Zn2", "atoms_within_4_Å_of_the_defect_or_described_below,_by_their_numbers_in_this_cell,_xyz_in_Å": "the vacant site: 0.34 0.19 -0.02; H 161: 0.00 0.00 0.00; H 162: 0.22 0.54 2.02; O 81: -0.38 1.28 2.20; In 11: -0.77 -0.64 -1.40; Zn 52: -2.21 0.49 2.42; Zn 65: 2.60 -0.02 0.95; Zn 40: 0.23 2.48 3.73; O 142: 1.55 -1.67 1.43; O 159: 2.27 1.93 1.02; In 16: 0.37 2.95 0.68; Zn 56: -0.30 -2.17 1.96; O 74: -1.98 -1.37 1.97; O 133: 0.19 2.91 -1.48; O 102: 0.46 -2.48 -1.92; O 156: 0.05 0.06 -3.20; O 103: -2.26 1.03 -2.07; O 150: 3.59 -0.11 -0.73; O 97: -2.41 -1.88 -1.41; O 100: 0.26 3.97 2.54; Zn 55: 0.67 1.92 -3.04; In 1: 1.56 -3.18 -0.17; O 108: 1.83 1.96 4.85; Zn 36: -3.12 -1.72 0.43; Zn 45: 2.80 0.29 4.51; O 113: 1.67 -1.26 4.84; O 152: 3.78 -0.04 2.80; Zn 57: 2.17 -2.42 3.31; Zn 41: -1.86 2.98 -1.60; O 106: -1.12 2.50 5.12; O 83: -1.82 3.50 0.35; O 139: -3.07 -0.05 4.18", "atoms": [{"line": "O 1s of atom 81", "is": "a hydroxyl's O", "neighbours_(and_how_many_O_each_metal_has)": "Zn at 2.00 Å (4 O), Zn at 2.04 Å (4 O), In at 2.39 Å (6 O); H at 0.967 Å", "from_the_defect_Å": 0.97, "in_the_perfect_film": "Zn at 1.94 Å (4 O), Zn at 1.94 Å (4 O), Zn at 2.00 Å (4 O), In at 2.25 Å (5 O)", "moved_from_there_Å": 0.46, "initial-state_shift_in_r²SCAN_eV": 1.36, "of_which_the_change_from_the_perfect_film_eV": 1.53, "shift_with_the_hole_eV": {"r²SCAN": 1.98, "LAK": 2.14, "HSE06": 2.05}}, {"line": "In 3d of atom 11", "is": "the nearest metal to an H on metal", "neighbours": "O at 2.06, 2.10, 2.28 and 2.33 Å; H at 1.72 Å; nearest metal Zn at 3.06 Å", "from_the_defect_Å": 1.72, "in_the_perfect_film": "O at 2.04, 2.07, 2.09, 2.24 and 2.25 Å; nearest metal Zn at 2.98 Å", "moved_from_there_Å": 0.12, "initial-state_shift_in_r²SCAN_eV": 0.42, "of_which_the_change_from_the_perfect_film_eV": 0.15, "shift_with_the_hole_eV": {"r²SCAN": 0.24, "LAK": 0.24, "HSE06": 0.26}}], "other_atoms_within_4_Å": {"columns": "the atom (and its neighbours), its distance from the defect in Å, its initial-state shift in r²SCAN, and the change in that from the perfect film, in eV", "rows": ["Zn 52 (4 O) 2.46 0.03 0.10", "Zn 65 (4 O) 2.47 0.21 0.20", "Zn 40 (4 O) 2.59 0.18 0.42", "O 142 (InZn3) 2.64 0.55 0.11", "O 159 (InZn2) 2.67 -0.16 0.05", "In 16 (6 O, was 5 O) 2.76 0.59 0.44", "Zn 56 (4 O) 2.76 0.57 0.32", "O 74 (Zn4) 2.91 0.31 0.21", "O 133 (InZn3) 3.09 0.51 0.49", "O 102 (In2GaZn) 3.17 0.48 -0.05", "O 156 (In2Zn2) 3.20 0.29 0.10", "O 103 (In2GaZn) 3.24 0.35 0.17", "O 150 (GaZn2) 3.34 -0.28 0.00", "O 97 (InGaZn2) 3.37 0.03 -0.14", "O 100 (InGaZn2, was InGaZn) 3.47 0.02 0.32", "Zn 55 (4 O) 3.49 0.40 0.11", "In 1 (6 O) 3.55 0.17 0.18", "O 108 (InGaZn2) 3.56 0.81 0.13", "Zn 36 (4 O) 3.59 -0.10 0.00", "Zn 45 (4 O) 3.60 0.52 0.41", "O 113 (GaZn3) 3.65 0.34 0.12", "O 152 (In2Zn2, was In2Zn) 3.69 0.60 0.89", "Zn 57 (4 O) 3.77 0.23 0.36", "Zn 41 (4 O, was 5 O) 3.86 0.23 0.24", "O 106 (InZn3) 3.91 -0.01 0.04", "O 83 (InGaZn2, was InGaZn) 3.96 0.44 0.63", "O 139 (Zn4) 3.98 -0.04 0.07"]}, "initial-state_shifts_in_r²SCAN_of_the_cell's_88_O_other_than_a_hydroxyl's": {"mean_change_from_the_perfect_film_of_the_16_within_4_Å_eV": 0.19, "greatest_eV": {"here": 0.82, "at_the_same_sites_in_the_perfect_film": 0.79}, "number_over_+0.8_eV": {"here": 2, "at_the_same_sites_in_the_perfect_film": 0}}, "rough_addition_to_the_shifts_beside_the_defect_if_it_were_alone,_with_no_background_or_free_carriers,_as_a_point_charge_in_the_film's_calculated_static_permittivity_eV": 0.46, "mean_seconds_for_one_hole_on_16_vCPUs,_with_the_last_two_starting_from_r²SCAN's_orbitals": {"the start in PBEsol": 283, "r²SCAN": 520, "LAK": 822, "HSE06": 2736}, "run_times": ["r²SCAN ground state, with core levels and field gradients, in VASP, 2 runs (162 to 163 atoms): 581 to 901 s each on 16 vCPUs (AMD EPYC).", "single points with a core hole in r²SCAN, then LAK, then HSE06, in VASP, 2 runs (163 atoms): 3,575 to 5,150 s each on 16 vCPUs (AMD EPYC, Intel Xeon).", "LAK ground state, with core levels and field gradients, in VASP (163 atoms): 845 s on 16 vCPUs (AMD EPYC).", "HSE06 ground state, with core levels and field gradients, in VASP (163 atoms): 2,800 s on 16 vCPUs (AMD EPYC)."]}